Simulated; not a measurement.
{"formula": "Ba2Au3ZnSb4", "space_group": "P-4m2", "property": "electric field gradients and quadrupole couplings", "method": {"name": "r²SCAN+rVV10", "program": "dft", "known_error": "These runs use's own PAW data, which differ from the ground state's."}, "notes": ["The gradients are for atoms at rest. Vzz is the tensor's principal value of largest size. A coupling is the size of eQVzz/h, for the isotope's tabulated quadrupole moment Q (Stone, IAEA, INDC(NDS)-0833, 2021). A site's number counts its element's sites in the structure's order.", "Spin–orbit coupling is left out, which can move the gradients at and beside Au and Sb. In our tests it moved some heavy elements' by next to nothing, and Bi's in Bi₂Se₃ by over half."], "caution": "Some of these results are doubtful; see the notes after them.", "structure": {"cell": {"a": 4.89, "c": 10.997}, "sites": [["Ba", "2g", 0, 0.5, 0.2416], ["Au", "1a", 0, 0, 0], ["Au", "2g", 0, 0.5, 0.6292], ["Zn", "1b", 0.5, 0.5, 0], ["Sb", "1c", 0.5, 0.5, 0.5], ["Sb", "1d", 0, 0, 0.5], ["Sb", "2g", 0, 0.5, 0.8751]], "relaxed_in": "r²SCAN+rVV10", "starting_structure": "a calculated one from the Alexandria database"}, "values": {"sites": {"Ba": {"Vzz_1e21_V_per_m2": -2.33, "asymmetry": 0.79, "isotope": "137Ba", "quadrupole_coupling_size_MHz": 13.3, "highest_NQR_line_MHz": 7.3}, "Au1": {"Vzz_1e21_V_per_m2": -4.5, "asymmetry": 0.0, "Vzz_axis": "along c", "isotope": "197Au", "quadrupole_coupling_size_MHz": 59.5, "highest_NQR_line_MHz": 29.8}, "Au2": {"Vzz_1e21_V_per_m2": -8.55, "asymmetry": 0.16, "Vzz_axis": "along c (towards a neighbouring Sb)", "isotope": "197Au", "quadrupole_coupling_size_MHz": 113, "highest_NQR_line_MHz": 56.8}, "Zn": {"Vzz_1e21_V_per_m2": -1.3, "asymmetry": 0.0, "isotope": "67Zn", "quadrupole_coupling_size_MHz": 3.83, "highest_NQR_line_MHz": 1.15}, "Sb1": {"Vzz_1e21_V_per_m2": -23.8, "asymmetry": 0.0, "isotope": "121Sb", "quadrupole_coupling_size_MHz": 313, "highest_NQR_line_MHz": 93.9}, "Sb2": {"Vzz_1e21_V_per_m2": -25.4, "asymmetry": 0.0, "isotope": "121Sb", "quadrupole_coupling_size_MHz": 333, "highest_NQR_line_MHz": 100.0}, "Sb3": {"Vzz_1e21_V_per_m2": 2.8, "asymmetry": 0.37, "isotope": "121Sb", "quadrupole_coupling_size_MHz": 36.8, "highest_NQR_line_MHz": 10.8}}}, "ground_state": {"method": "r²SCAN+rVV10", "program": "dft", "energy_above_hull_meV_per_atom": 30, "magnetic_order": "none"}, "notes_on_the_results": {"notes": ["At Au2, a coarser mesh of k-points changes the gradient by 7%.", "By Löwdin's projections in the DFT code, Au1's d orbitals hold 9.71 electrons, and dxy + dx²−y² − (dxz + dyz)/2 − dz² is 0.00, with z along the axis of Vzz; Au2's d orbitals hold 9.65 electrons, and dxy + dx²−y² − (dxz + dyz)/2 − dz² is −0.01, with z along the axis of Vzz. These counts move charge from anions to cations, so they compare only between sites with like neighbours, and to about 0.03 electron. A positive imbalance makes Vzz more positive, but uneven p orbitals, which aren't counted, often outweigh it.", "The gradient at Au1 and Au2 is less sure than the known error says. Those of linear gold(I) were 11 to 38% too small, and those of square-planar gold(III) up to 1.9 mm/s off, most of all where the measured one is near zero.", "At Ba, Zn, Sb1, Sb2 and Sb3, a coarser mesh of k-points may change the gradient by up to a quarter, or by 0.04 × 10²¹ V/m² where it is small."]}, "run_times": {"this_property": ["r²SCAN+rVV10 single point with electric field gradients (10 atoms, 1,440 k-points): 1.9 min on 4 vCPUs (Intel Xeon).", "r²SCAN+rVV10 single point with electric field gradients on a coarser k-mesh as a check (10 atoms, 648 k-points): 73 s on 4 vCPUs (Intel Xeon).", "r²SCAN+rVV10 single point (10 atoms, 384 k-points): 66 s on 4 vCPUs (AMD EPYC).", "Together these used 17 vCPU-minutes."]}}